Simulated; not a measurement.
{"formula": "Ta6PtSn", "space_group": "Pm-3", "property": "Mössbauer parameters", "of": {"nucleus": "119Sn"}, "method": {"name": "r²SCAN", "program": "dft", "known_error": "In our tests its isomer shifts missed 27 measured ones by 0.12 mm/s on average, and its splittings were typically a quarter off, and too large for tin(II)."}, "notes": ["The parameters are for atoms at rest. Velocities are for the γ ray of 23.87 keV.", "The hyperfine field rests on the calculated magnetic order, leaves out its orbital and dipolar parts, and isn't given as a value. At Sb in Pd₂MnSb it was 15% too large (Phys. Rev. C 13, OSTI 7362589).", "The isomer shift is against CaSnO₃ or SnO₂, from the density at the nucleus by a straight line that is fitted to the measured shifts of 27 sites. How well it ranks similar crystals hasn't been tested.", "The values leave out spin–orbit coupling.", "The remaining notes are on the crystal's structure and ground state.", "r²SCAN puts grey tin, the reference for Sn, about 0.1 eV per atom too far below white tin, the metal (against the real difference in Mehl et al., arXiv:2010.07168). So a metal's formation energy can be about 0.1 eV too high for each Sn atom, as our fit to measured intermetallics also finds, with a wide scatter. That changes its energy above the hull only where elemental Sn is a competing phase."], "caution": "The crystal's structure or ground state is in some doubt; see the notes after the results.", "values": {"sites": {"Sn": {"isomer_shift_mm_per_s": 1.31, "quadrupole_splitting_mm_per_s": 0, "contact_hyperfine_field_T": null}}}, "structure": {"cell": {"a": 5.229}, "sites": [["Ta", "6f", 0.2463, 0, 0.5], ["Pt", "1a", 0, 0, 0], ["Sn", "1b", 0.5, 0.5, 0.5]], "relaxed_in": "r²SCAN", "starting_structure": "a calculated one from the Open Quantum Materials Database"}, "ground_state": {"method": "r²SCAN", "program": "dft", "energy_above_hull_meV_per_atom": 58, "magnetic_order": "ferromagnetic", "kind_of_order_is_decided_in_this_method": false}, "notes_on_the_results": {"notes": ["At Sn the calculation gives a contact hyperfine field of −3.9 T, counted as positive along the crystal's net spin moment.", "By Löwdin's projections, Sn's valence shell holds 1.22 s and 3.09 p electrons. These counts move charge from anions to cations, so they compare only between sites with like neighbours, and to about 0.03 electron. In a few test crystals an s electron was worth about +3.6 mm/s of shift, and a p electron −0.4.", "The remaining notes are on the crystal's structure and ground state.", "The magnetic order is undecided, since the lowest states are too close to rank with confidence. DFT often gives a metal weak moments that the real one lacks, so this one's may not be real.", "The moments vanish in a run with spin–orbit coupling, so the magnetic order that is given may exist only without it."]}, "run_times": {"this_property": ["r²SCAN single point with electric field gradients, 2 runs (8 atoms, spin-polarised): 23 s (1,372 k-points) and 33 s (2,662 k-points) on 16 vCPUs (AMD EPYC).", "r²SCAN single point (8 atoms, 686 k-points, spin-polarised): 48 s on 4 vCPUs (AMD EPYC).", "Together these used 18 vCPU-minutes."]}}